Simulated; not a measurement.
{"title": "Selective deposition: binding and first reactions of NMe₃ [trimethylamine] on bare Ru(0001)", "notation": "A star marks what is bound to the surface.", "series": [{"series": "Selective deposition: NMe₃ [trimethylamine] on each surface", "what_changes": "the surface"}, {"series": "Selective deposition: each inhibitor on bare Ru(0001)", "what_changes": "the inhibitor"}], "method": {"slab": "The slab was cut from the bulk crystal, with 4 atomic layers. The lowest 2 are held at the bulk's places. For this record DFT relaxed all but the 32 held atoms of the slab's 64 (Ru₆₄), in a periodic cell of 10.79 by 10.79 Å at 120° (1.01 nm²) that is 25 Å high.", "dft": "Plane-wave PAW DFT, with a cutoff of 510 eV (around which the plane waves fade out), a 3×3 mesh of k-points shifted from Γ by 0.5 and 0.5 of a step, Gaussian smearing of 0.2 eV and a dipole correction. Each gas is one molecule in a box, at the same cutoff. Structures were converged on r²SCAN+rVV10's own forces, to 0.03 eV/Å unless a doubt says otherwise, by our optimiser, in which a learned potential only chooses the next point. Each energy is then a single point with a search for lower electronic states, magnetic ones included. The values in optB88-vdW, rev-vdW-DF2 and RPBE are such single points on r²SCAN+rVV10's structures, and not those methods' own minima or saddles. RPBE has no dispersion term, so can put a state that dispersion binds, as it does a large adsorbed molecule, far too high.", "search_for_poses": "Poses of the whole molecule were proposed by the learned potential PET-MAD-S 1.6.0 and another learned potential, from 240 starts and by brief heating. DFT relaxed 4 of the lowest. The bound state is the lowest that stayed whole, of those and of the reactions' own starts, and a lower one may exist.", "search_for_reactions": "The sorts of reaction were chosen by rule, from the molecule's groups and the face's sites. Each was searched with the potential PET-MAD (PET-MAD-S 1.6, learned from r²SCAN without spin), with D3(BJ) added, from many docked starts at a few sites of each kind and from the lowest poses, by climbing from half-made bonds and by driving them. DFT followed the likeliest paths of the likeliest sorts, going by their tops and by how firmly their products are held. A product is its own path's, and a lower one may lie at another site. A saddle has a negative curvature in DFT, and was followed down on both sides. No barrier was searched for between the gas, the bound state and a path's own start. A lower path, or another reaction altogether, may exist.", "warnings": "The optimiser's points go through the program's interface for dynamics, which can warn of a trajectory's energy whenever the search jumps to an unrelated structure. A real change of electronic state at a given structure shows against its single point, and is then listed as a doubt.", "states": "All of these are r²SCAN+rVV10's, unless a key names another method. An atom's number is its place in the cell, and a bonded neighbour is any atom within about 1.3 times the sum of the covalent radii, which at a saddle can be a mere contact. Energies count from the surface before the step, with any arriving gas far away. An imaginary wavenumber is from DFT's curvature along a direction that the optimiser's model gave, so its size is a lower limit. Where a molecule has no bound empty level, its LUMO is a state of its box. A d band's centre is taken from 10 eV below the Fermi level to 5 eV above. The dipole is the whole cell's, and is positive where its positive end is on top. Lists of vibrations hold the other atoms still, and so can give a smaller imaginary one. Positions are those of the molecule and the atoms that hold it, with the vacuum along +z."}, "known_errors": ["This method's transition states missed our check against measurements: r²SCAN+rVV10 put 18 of 19, mostly of small molecules on silicon and metals, lower against the gas than experiments do, and was off by 0.38 eV on average (76% of their mean size, or 3.7 decades in a rate at 250 °C), and rev-vdW-DF2 by 0.30 eV (59%). A second check judged r²SCAN+rVV10's mean errors by pass marks that we fixed beforehand. Its measurements are mostly of small molecules, and its desorptions mostly of weakly bound ones, near 200 K. The 55 free-energy barriers to desorption from metals were 22% off, mostly too high, which passes, but is no better than guessing one value for all (rev-vdW-DF2 was 30% off, mostly too low, and misses). Without Au and Ag r²SCAN+rVV10's error is 32%, which would miss. The 31 on bare oxides and graphite were 18% off, which passes (rev-vdW-DF2 was 29% off, and misses). The 20 prefactors of desorption were 1.5 decades off, mostly too high, which only just passes, but is no better than guessing one value for all. The 16 free-energy barriers to a first reaction on metals were 26% off, mostly too low, which misses (rev-vdW-DF2 was 26% off, mostly too low, and misses). The 14 free-energy barriers to a layer's decomposition on metals were 51% off, mostly too high, which misses, and is no better than guessing one value for all (rev-vdW-DF2 was 50% off, and misses). The worst was four times too high, in a perfect layer that left its fragments no free site, and 3 more layers gave no value. The 10 chances that a precursor reacts at a collision were 4.2 decades off, too high in 8, which misses, and is no better than guessing one value for all (rev-vdW-DF2 was 4.0 decades off, too high in 8, and misses). About half of those references are our estimates from the dose that saturates a face, whereas the calculation is for its best site. The 12 chances that H₂ or CH₄ reacts at a collision with a metal were 1.6 decades off, too high in 12, which passes (rev-vdW-DF2 was 1.0 decades off, too high in 10, and passes). The 43 full layers' densities were 27% off, which misses. On metals the outcome was right for 42 of 43 molecules that react on heating, and 18 of 27 that leave whole, which misses. Another 5 of its slowest cases hadn't ended. No rate was checked for a precursor of Mo, Ru or Hf, on a native oxide, or for any precursor on a layer.", "In r²SCAN+rVV10, 39 bound states moved by 0.02 eV on average (1% of the binding), and by 0.2 eV at most. The tops of 34 fastest reactions moved by 0.11 eV (11% of the barrier): four were lower by 0.1 to 0.5 eV, and three were higher, the worst by 0.8 and 1.2 eV. Once a slower reaction's top fell by 0.5 eV, which made it the fastest. Both searches share their potentials and their rules for sites, so they can miss the same path.", "Outside the rates, energies are electronic ones, extrapolated to no smearing, with no zero-point, thermal or entropy terms and no spin–orbit coupling. They hold for this slab and coverage, and the slab's size wasn't varied for this case.", "The face is one ideal slab, without steps, defects or impurities other than any that its description names, and it carries one such molecule in each cell.", "These are calculated steps on ideal slabs, and no forecast of whether or where a film grows, even where the methods agree. A rule that we built on such steps called 22 of 50 published cases of selective deposition rightly (44%), where always saying “no selectivity” gets 25."], "binding": {"value": {"quantity": "adsorption energy, which is negative where it binds. With its sign turned it's the barrier to desorption, if none lies in the way of adsorption", "eV": {"r²SCAN+rVV10": -1.54, "optB88-vdW": -1.32, "rev-vdW-DF2": -1.28, "RPBE": -0.04}, "agreement": "The slab's 3 methods with dispersion agree on the sign, and span 0.26 eV, or 17% of r²SCAN+rVV10's value. RPBE, without dispersion, has the same sign as r²SCAN+rVV10."}, "relaxed_poses_above_the_lowest_in_r²SCAN+rVV10_eV": "0.00, 0.00, 0.60, 0.61. These are the relaxations' own energies, before any search for a lower magnetic state.", "held_by": "1 bond between its N and the face's Ru", "shortest_distances_Å": {"its N to the face's Ru": 2.28}, "states": {"the surface alone": {"bonded_neighbours_Å": {"Ru49": "9 Ru at 2.57 to 2.70", "Ru50": "9 Ru at 2.57 to 2.70"}, "bader_charges_e": {"Ru49": -0.06, "Ru50": -0.06}, "work_function_eV": 5.15, "d_band_centres_from_the_fermi_level_eV": {"Ru49": -1.65, "Ru50": -1.65}, "dipole_e_Å": 0.02}, "the free molecule": {"bonded_neighbours_Å": {"N66": "C65 1.45, C68 1.45, C67 1.45", "H70": "C65 1.09"}, "bader_charges_e": {"N66": -1.04, "H70": -0.01}, "homo_lumo_gap_eV": {"r²SCAN+rVV10": 4.96}}, "the bound molecule": {"bonded_neighbours_Å": {"Ru49": "N66 2.28, 9 Ru at 2.64 to 2.73", "Ru50": "9 Ru at 2.55 to 2.74", "N66": "C67 1.48, C65 1.48, C68 1.48, Ru49 2.28", "H70": "C65 1.09"}, "bader_charges_e": {"Ru49": 0.1, "Ru50": -0.07, "N66": -1.02, "H70": 0.02, "sum over the atoms from the gas": 0.07}, "work_function_eV": 3.92, "dipole_e_Å": 0.7}}, "vibrations": {"method": "r²SCAN+rVV10, harmonic, with imaginary wavenumbers written as negative", "moving_atoms": "C3H9N", "zero_point_energy_less_the_reactants_eV": 0.04, "wavenumbers_per_cm": [3051, 3051, 3049, 3031, 3027, 3026, 2951, 2945, 2944, 1481, 1481, 1474, 1455, 1444, 1438, 1437, 1406, 1406, 1247, 1247, 1213, 1102, 1102, 1041, 997, 996, 830, 499, 429, 428, 368, 367, 314, 224, 224, 174, 63, 62, 41]}, "positions_Å": "Ru49 1.35 0.78 12.39; Ru50 -0.02 3.14 12.29; C65 1.34 2.16 15.20; N66 1.35 0.78 14.67; C67 2.54 0.10 15.21; C68 0.15 0.10 15.21; H69 2.23 2.69 14.86; H70 0.45 2.69 14.85; H71 1.34 2.14 16.30; H72 2.55 -0.94 14.86; H73 2.52 0.11 16.31; H74 3.44 0.60 14.86; H75 -0.75 0.60 14.86; H76 0.17 0.11 16.31; H77 0.14 -0.94 14.86"}, "reactions": [{"sort": "scission of one of its C–H bonds", "equation": "NMe₃ → C₃H₈N* + H*, by C–H scission", "reacting_bonds": {"where_the_path's_search_began": "at a C bonded to three H and one N, over one Ru atom", "bonds_to_break": ["C65–H70"], "pairs_that_the_search_drew_together": ["H70–Ru55", "C65–Ru55"]}, "outcome": "One saddle was found on the path. The product has a lower form, which a learned potential found and DFT relaxed, and the way to it wasn't calculated. The reaction energy is that form's.", "values": [{"quantity": "barrier, from the bound molecule to the highest saddle", "eV": {"r²SCAN+rVV10": 0.67, "optB88-vdW": 0.76, "rev-vdW-DF2": 0.64, "RPBE": 0.77}, "agreement": "The slab's 3 methods with dispersion span 0.12 eV, or 18% of r²SCAN+rVV10's value."}, {"quantity": "energy of the highest saddle, from the reactants apart", "eV": {"r²SCAN+rVV10": -0.87, "optB88-vdW": -0.57, "rev-vdW-DF2": -0.64, "RPBE": 0.73}, "agreement": "The slab's 3 methods with dispersion agree on the sign, and span 0.30 eV, or 34% of r²SCAN+rVV10's value. RPBE, without dispersion, has the opposite sign to r²SCAN+rVV10."}, {"quantity": "reaction energy with all the products on the surface, from the reactants apart", "eV": {"r²SCAN+rVV10": -1.97, "optB88-vdW": -1.53, "rev-vdW-DF2": -1.65, "RPBE": -0.16}, "agreement": "The slab's 3 methods with dispersion agree on the sign, and span 0.44 eV, or 22% of r²SCAN+rVV10's value. RPBE, without dispersion, has the same sign as r²SCAN+rVV10."}], "states": [{"state": "the path's start", "is": "a minimum", "energy_eV": -1.52, "lengths_Å": {"C65–H70": 1.1, "H70–Ru55": 2.61, "C65–Ru55": 3.31}, "bonded_neighbours_Å": {"Ru55": "9 Ru at 2.55 to 2.73", "C65": "H69 1.09, H70 1.10, H71 1.10, N66 1.48", "H70": "C65 1.10"}, "bader_charges_e": {"Ru55": -0.06, "C65": 0.33, "H70": 0.02, "sum over the atoms from the gas": 0.07}, "work_function_eV": 3.93, "dipole_e_Å": 0.7, "other_bonds_since_the_reactants": "Ru59–N66 formed"}, {"state": "the saddle", "is": "a saddle", "energy_eV": -0.87, "lengths_Å": {"C65–H70": 1.51, "H70–Ru55": 1.67, "C65–Ru55": 2.27}, "imaginary_wavenumber_per_cm": 1020, "bonded_neighbours_Å": {"Ru55": "H70 1.67, C65 2.27, 9 Ru at 2.64 to 2.76", "C65": "H69 1.09, H71 1.10, N66 1.48, Ru55 2.27", "H70": "Ru55 1.67"}, "bader_charges_e": {"Ru55": 0.05, "C65": 0.14, "H70": -0.03, "sum over the atoms from the gas": -0.08}, "work_function_eV": 3.94, "dipole_e_Å": 0.69, "other_bonds_since_the_reactants": "Ru59–N66 formed"}, {"state": "the path's end", "is": "a minimum", "energy_eV": -1.86, "lengths_Å": {"C65–H70": 2.8, "H70–Ru55": 1.83, "C65–Ru55": 2.17}, "bonded_neighbours_Å": {"Ru55": "H70 1.83, C65 2.17, 9 Ru at 2.62 to 2.80", "C65": "H71 1.10, H69 1.15, N66 1.49, Ru55 2.17, Ru60 2.35", "H70": "Ru55 1.83, Ru50 1.85, Ru54 1.96"}, "bader_charges_e": {"Ru55": 0.15, "C65": 0.03, "H70": -0.28, "sum over the atoms from the gas": -0.48}, "work_function_eV": 4.02, "dipole_e_Å": 0.64, "other_bonds_since_the_reactants": "Ru50–H70, Ru54–H70, Ru59–N66, Ru60–C65 and Ru60–H69 formed"}, {"state": "the settled product", "bonded_neighbours_Å": {"Ru55": "H70 1.87, C65 2.16, 9 Ru at 2.63 to 2.77", "C65": "H71 1.10, H69 1.15, N66 1.49, Ru55 2.16, Ru60 2.37", "H70": "Ru55 1.87, Ru50 1.89, Ru51 1.92"}, "bader_charges_e": {"Ru55": 0.17, "C65": 0.04, "H70": -0.29}, "work_function_eV": 4.02, "dipole_e_Å": 0.64}], "vibrations_at_its_top": {"method": "r²SCAN+rVV10, harmonic, with imaginary wavenumbers written as negative", "moving_atoms": "C3H9NRu", "zero_point_energy_less_the_reactants_eV": -0.13, "wavenumbers_per_cm": [3096, 3088, 3054, 3049, 3021, 2988, 2968, 2950, 1834, 1481, 1475, 1466, 1454, 1445, 1430, 1415, 1257, 1247, 1195, 1158, 1105, 1080, 1011, 977, 834, 755, 586, 469, 462, 417, 382, 321, 294, 218, 217, 180, 169, 153, 96, 86, 51, -1022]}, "positions_Å": {"the saddle": "Ru55 1.36 5.46 12.39; Ru59 4.03 5.46 12.37; C65 2.04 5.58 14.55; N66 3.51 5.41 14.55; C67 4.15 6.51 15.31; C68 3.87 4.14 15.21; H69 1.78 6.64 14.62; H70 1.47 4.46 13.72; H71 1.59 5.07 15.40; H72 5.23 6.38 15.27; H73 3.81 6.50 16.36; H74 3.90 7.47 14.86; H75 3.33 3.31 14.74; H76 3.59 4.18 16.27; H77 4.94 3.96 15.11", "the settled product": "Ru50 -0.01 3.10 12.32; Ru51 -1.37 5.46 12.32; Ru55 1.37 5.50 12.40; Ru59 4.06 5.44 12.34; Ru60 2.68 7.78 12.32; C65 2.29 6.35 14.17; N66 3.56 5.64 14.46; C67 4.49 6.44 15.27; C68 3.30 4.37 15.17; H69 2.52 7.47 14.24; H70 0.01 4.67 13.38; H71 1.56 6.25 14.99; H72 5.44 5.90 15.37; H73 4.06 6.63 16.27; H74 4.68 7.40 14.78; H75 2.54 3.79 14.63; H76 2.91 4.58 16.18; H77 4.22 3.80 15.24"}}], "rates": {"about": "Rates are by transition-state theory, from each named method's energies on r²SCAN+rVV10's structures, with a value for each temperature. The spread is the range of the methods' logarithms. rev-vdW-DF2 and optB88-vdW are close kin, so their agreement shows little. Gases are ideal, with their translation, rigid rotation, symmetry number and spin. Calculated vibrations are r²SCAN+rVV10's harmonic ones, of the whole molecule and of the surface's light atoms that it engages. A small imaginary one counts as real, and any under 50 cm⁻¹ is raised to that. Every site is taken to cover 0.2 nm², to match the calculated one, to ignore its neighbours and to trap each molecule that strikes it while it's empty. Desorption follows from that by detailed balance. “At once” marks a constant over kT/h, about 10¹³ s⁻¹, where this theory fails and no spread is given. A reaction's rate is how fast an unreacted site is converted for good, if that were its only reaction. A product can fall back until its by-product leaves, or until a further step uses it up, which is assumed to take a second. Only the time that a site spends unreacted is counted, so a rate can exceed that step's. An H atom that splits off an arriving molecule on a metal is assumed not to return. The rate includes the wait for a molecule, so it can't exceed the collisions, and methods that all reach that limit may still differ on the barrier. Tunnelling, other conformers and a weakly bound molecule's free gliding are left out, so the spread isn't the whole error. These are single steps on an ideal face, and not rates of growth.", "celsius": [150, 250, 350, 450], "gas_pressure_Pa": 10, "log10_collisions_with_a_site_per_second": [4.5, 4.5, 4.4, 4.4], "the_whole_molecule": {"vibrations": "calculated", "entropy_of_adsorption_J_per_mol_K_at_250_C_and_1_bar": -167, "desorption": {"log10_prefactor_per_second_at_250_C": 17.0, "arrhenius_activation_energy_eV_at_250_C": {"r²SCAN+rVV10": 1.45, "rev-vdW-DF2": 1.19, "optB88-vdW": 1.23}, "log10_rate_constant_per_second": {"r²SCAN+rVV10": [-0.3, 3.0, 5.3, 6.8], "rev-vdW-DF2": [2.8, 5.5, 7.3, 8.6], "optB88-vdW": [2.3, 5.1, 7.0, 8.4], "spread": [3.1, 2.5, 2.0, 1.8]}}, "log10_share_of_sites_taken_if_it_did_not_react": {"r²SCAN+rVV10": [0.0, 0.0, -0.9, -2.4], "rev-vdW-DF2": [0.0, -1.1, -2.9, -4.2], "optB88-vdW": [0.0, -0.7, -2.6, -4.0], "spread": [0.0, 1.1, 2.0, 1.8]}}, "reactions": [{"equation": "NMe₃ → C₃H₈N* + H*, by C–H scission", "note": "By r²SCAN+rVV10 at 350 °C its H could return within a second, so its rate holds only if that H is carried off.", "vibrations": "calculated", "over_its_transition_state_from_the_bound_molecule": {"log10_prefactor_per_second_at_250_C": 12.8, "arrhenius_activation_energy_eV_at_250_C": {"r²SCAN+rVV10": 0.54, "rev-vdW-DF2": 0.52, "optB88-vdW": 0.63}, "log10_rate_constant_per_second": {"r²SCAN+rVV10": [6.4, 7.6, 8.5, 9.1], "rev-vdW-DF2": [6.7, 7.9, 8.7, 9.3], "optB88-vdW": [5.4, 6.8, 7.8, 8.5], "spread": [1.3, 1.1, 0.9, 0.8]}}, "log10_reverse_rate_constant_per_second": {"r²SCAN+rVV10": [0.2, 2.8, 4.6, 5.9], "rev-vdW-DF2": [1.2, 3.7, 5.3, 6.5], "optB88-vdW": [1.8, 4.1, 5.7, 6.8], "spread": [1.6, 1.3, 1.1, 0.9]}, "log10_chance_that_a_colliding_molecule_reacts_before_it_leaves": {"r²SCAN+rVV10": [0.0, 0.0, 0.0, 0.0], "rev-vdW-DF2": [0.0, 0.0, 0.0, -0.1], "optB88-vdW": [0.0, 0.0, -0.1, -0.2], "spread": [0.0, 0.0, 0.1, 0.2]}, "log10_rate_per_site_per_second": {"r²SCAN+rVV10": [4.5, 4.5, 4.4, 4.4], "rev-vdW-DF2": [4.5, 4.5, 4.4, 4.3], "optB88-vdW": [4.5, 4.5, 4.4, 4.2], "spread": [0.0, 0.0, 0.0, 0.2]}}]}, "run_times": ["placing of the adsorbate's starts, by geometry alone: 2 s on 4 vCPUs (Intel Xeon).", "relaxations with a learned potential, and not DFT, 2 runs (77 atoms): 1 to 16 s each on one shared H100.", "anneals by molecular dynamics, and relaxations with a learned potential, and not DFT, 2 runs (77 atoms): 37 to 49 s each on one shared H100.", "search for poses with the learned potential PET-MAD-S 1.6.0 and D3 (77 atoms): 1,154 s on 16 vCPUs (AMD EPYC).", "r²SCAN+rVV10 relaxation, with the learned potential PET-MAD choosing the steps, 6 runs (64 to 77 atoms): 82 to 152 s each on 16 vCPUs (AMD EPYC).", "r²SCAN+rVV10 single point, with a search for lower electronic states, 6 runs (64 to 77 atoms): 449 to 554 s each on 16 vCPUs (AMD EPYC).", "r²SCAN+rVV10 relaxation of a molecule in the DFT code, with the learned potential PET-MAD choosing the steps (13 atoms): 27 s on 8 vCPUs (AMD EPYC).", "r²SCAN+rVV10 single point of a molecule in the DFT code, with a search for lower electronic states (13 atoms): 24 s on 8 vCPUs (AMD EPYC).", "search for the step's paths with the learned potential PET-MAD and D3(BJ) (77 atoms): 1,845 s on 16 vCPUs (Intel Xeon).", "r²SCAN+rVV10 search for saddles and their ends in the DFT code, with the learned potential PET-MAD choosing the steps (77 atoms): 2,036 s on 16 vCPUs (AMD EPYC).", "rev-vdW-DF2 single point, with a search for lower electronic states, 3 runs (64 to 77 atoms): 241 to 314 s each on 16 vCPUs (AMD EPYC).", "optB88-vdW single point, with a search for lower electronic states, 3 runs (64 to 77 atoms): 218 to 313 s each on 16 vCPUs (AMD EPYC).", "RPBE single point, with a search for lower electronic states, 3 runs (64 to 77 atoms): 214 to 298 s each on 16 vCPUs (AMD EPYC).", "rev-vdW-DF2 single point of a molecule in the DFT code, with a search for lower electronic states (13 atoms): 16 s on 8 vCPUs (AMD EPYC).", "optB88-vdW single point of a molecule in the DFT code, with a search for lower electronic states (13 atoms): 21 s on 8 vCPUs (AMD EPYC).", "RPBE single point of a molecule in the DFT code, with a search for lower electronic states (13 atoms): 10 s on 8 vCPUs (AMD EPYC).", "rev-vdW-DF2 single points on 3 structures in the DFT code, with a search for lower electronic states (77 atoms): 664 s on 16 vCPUs (AMD EPYC).", "optB88-vdW single points on 3 structures in the DFT code, with a search for lower electronic states (77 atoms): 729 s on 16 vCPUs (AMD EPYC).", "RPBE single points on 3 structures in the DFT code, with a search for lower electronic states (77 atoms): 724 s on 16 vCPUs (AMD EPYC).", "r²SCAN+rVV10 force constants by finite differences in the DFT code, 4 runs (64 to 77 atoms): 209 to 3,250 s each on 16 vCPUs (AMD EPYC).", "r²SCAN+rVV10 force constants by finite differences in the DFT code (13 atoms): 364 s on 8 vCPUs (AMD EPYC)."]}